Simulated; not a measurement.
{"material": "amorphous SiO₂/largely crystalline HfO₂ with an oxide layer of 50% Ga and 50% Sc", "family": "dipole layers between amorphous silica and largely crystalline hafnia", "design": {"dopant": "Ga", "codopant": "Sc", "share": 50}, "added_cations_1e14_per_cm2": {"Ga": 3.63, "Sc": 3.63}, "method": "Learned potentials made this structure. NEP89 quenched the two films, and PET-MAD relaxed them, and then, with every mass set to 25 u, melted the middle of the stack at 5000 K, held it at 3200 K for 4.5 ps, cooled it to 1400 K in 9 ps and then to 100 K, and relaxed it. r²SCAN at 500 eV (PAW, Γ point, dipole correction) then relaxed it for up to 12 steps, towards 0.12 eV/Å. Atoms tagged 0 stayed where the potentials put them, and those tagged 2 moved as one body. The undoped stacks' and crystalline oxides' values were calculated beforehand in the DFT code, with the same PAW files. A threshold shift is the vacuum step of a blank, which is the same stack with a layer of HfO₂, less this stack's.", "check_against_measurements": "This method missed its check: for six elements, differences between mean shifts were 0.32 V off, where 0.25 was allowed and predicting no change gives 0.44. That supports a large change's direction, and not its size. The other quantities are unchecked. No measured shift was compared for Ga. Measured with Sc alone, in other stacks: −0.05 V for a whole film of its oxide, with fixed charge taken out (Adachi et al., ECS Transactions 11(4), 157, 2007).", "limits": "There is no silicon channel, gate metal or fixed charge, and the layer was put at the interface by hand. The potentials have no explicit long-range electrostatics. PET-MAD's energies favour large dipoles more than r²SCAN's do, so it probably exaggerates differences between layers. The slab's free faces can set its gap. The melt's height is fixed by an assumed volume for each oxide, which the added thickness mostly repeats.", "note": "This is one small glass. Its step scatters from glass to glass by 0.6 to 1.2 V, depending on the layer, so only the mean of many is a prediction. A state's shares are as the DFT code divides it among the atoms, and another division would give other shares.", "zero_of_the_shifts": "The blank only adds HfO₂ to HfO₂, which should shift nothing, yet its vacuum step lies 0.26 ± 0.05 V from that of the stack with no layer, for an unknown cause. So the zero of these shifts is unsure by about that much, and those from the blank were mostly more negative than the measured ones. This layer's mean shift is negative from the blank and positive from the stack with no layer, so the calculation doesn't show which way it moves a threshold.", "threshold_shift_of_all_cells_V": {"mean": -0.052, "standard_error": 0.061, "cells": 126, "mean_from_the_stack_with_no_layer": 0.207}, "r2SCAN": {"vacuum_step_hafnia_less_silica_eV": -0.849, "slab_gap_eV": 4.291, "highest_filled_state_shares": {"Si": 0.0, "O": 0.95, "Hf": 0.05, "Sc": 0.0, "Ga": 0.0}, "lowest_empty_state_shares": {"Si": 0.04, "O": 0.53, "Hf": 0.15, "Sc": 0.16, "Ga": 0.12}, "threshold_shift_V": -0.113, "largest_force_left_eV_per_angstrom": 0.096, "dopants": {"Ga": {"effective_coordination_number": 3.58, "oxygen_bond_angstrom": 1.82, "share_of_its_oxygens_on_Si": 0.36, "share_of_its_oxygens_on_Hf": 0.57}, "Sc": {"effective_coordination_number": 5.0, "oxygen_bond_angstrom": 2.077, "share_of_its_oxygens_on_Si": 0.0, "share_of_its_oxygens_on_Hf": 0.94}}, "Si_O_Si_bridges": 45, "oxygens_on_one_Si": 6, "O_O_bonds": 0}, "structure_from_the_learned_potentials": {"cell_angstrom": [10.5, 10.5, 29.0], "elements": "Si O Si O O Si Si O Si O O O O Si O Si O O O O Si O Si O O Si Si Si O O O O Si O O Si O O O Si O O O Si O Si O O O O O O O Si Si O O O O O O O Si Si Si O Si O O Si O O Hf Hf Hf Hf Hf O O O Hf Hf O Hf Hf O O O O O O Hf O O O O O O Hf Hf O Hf O O O O O O Hf O O O Hf O Hf O Hf Hf O O O O O Hf O Hf O O O O O Hf Hf O Hf Hf O O O O O O O O O O O O Sc O O Ga O O Sc O Ga O Ga Ga Sc O O Sc", "tags": "11110010100100000000010111100001010100101010001010110011000111111111001122212222211122112112121211111212111212122212112122121212122112212111212211111111111111111111", "positions_angstrom": [[7.204, 4.788, 9.259], [5.142, 2.353, 12.043], [1.428, 1.676, 11.713], [0.246, 1.514, 12.8], [0.617, 8.298, 5.922], [5.634, 7.336, 8.603], [5.672, 3.884, 11.684], [6.863, 6.361, 9.052], [8.8, 9.83, 11.225], [8.092, 10.269, 7.998], [0.619, 5.64, 6.058], [4.837, 8.006, 9.811], [3.835, 1.949, 5.432], [0.667, 4.243, 6.888], [4.625, 6.351, 7.777], [8.202, 0.136, 6.404], [4.425, 3.103, 7.673], [7.179, 9.641, 5.592], [0.771, 4.534, 8.486], [8.822, 2.155, 8.633], [4.677, 1.736, 8.512], [6.051, 4.0, 10.093], [8.435, 2.931, 7.266], [2.396, 9.263, 10.071], [6.971, 4.25, 12.529], [3.243, 6.019, 11.603], [4.194, 1.179, 11.421], [1.352, 7.004, 6.518], [7.817, 1.752, 6.281], [5.42, 7.312, 5.43], [9.778, 3.491, 6.566], [10.198, 9.428, 10.472], [3.579, 0.453, 6.075], [8.416, 2.143, 14.07], [2.006, 3.444, 6.455], [3.812, 8.802, 10.761], [9.753, 10.49, 5.924], [1.272, 7.04, 8.151], [6.822, 7.77, 14.233], [5.799, 8.831, 5.997], [4.648, 10.098, 11.33], [2.869, 7.014, 5.969], [2.799, 0.983, 12.26], [7.788, 0.97, 9.047], [6.238, 1.427, 8.836], [0.658, 9.84, 6.42], [8.556, 4.752, 10.14], [2.009, 0.063, 5.865], [0.102, 6.262, 10.431], [0.725, 9.852, 8.029], [8.115, 0.635, 10.563], [10.026, 0.356, 15.092], [3.978, 0.544, 7.653], [3.627, 3.347, 6.278], [1.144, 4.274, 12.853], [1.081, 1.051, 10.247], [5.976, 8.555, 7.59], [4.214, 4.76, 5.679], [7.401, 4.099, 7.789], [10.138, 4.412, 12.28], [7.714, 8.652, 11.182], [3.888, 1.731, 9.925], [9.436, 5.494, 11.27], [1.196, 5.892, 9.301], [9.509, 0.964, 13.708], [4.506, 5.044, 11.893], [0.989, 10.011, 9.647], [8.701, 6.381, 12.362], [4.566, 9.791, 5.514], [4.319, 6.324, 6.174], [8.965, 10.2, 12.808], [2.603, 5.772, 10.129], [6.853, 4.32, 22.038], [9.44, 2.567, 23.136], [4.19, 9.569, 23.129], [2.43, 5.614, 15.194], [9.442, 9.566, 23.134], [8.293, 0.82, 23.562], [5.444, 6.068, 21.553], [2.722, 6.069, 21.749], [1.606, 4.32, 22.04], [5.625, 5.986, 19.453], [6.329, 8.58, 16.972], [0.337, 2.513, 19.489], [9.439, 6.065, 23.136], [5.484, 4.322, 23.513], [6.559, 5.845, 17.622], [1.662, 4.082, 19.848], [0.234, 7.822, 23.502], [3.489, 7.622, 11.87], [0.867, 2.882, 17.542], [1.606, 7.82, 22.033], [4.2, 8.901, 15.201], [8.292, 4.32, 23.564], [3.322, 2.058, 18.574], [0.233, 4.315, 23.51], [1.433, 5.425, 16.977], [1.393, 0.71, 19.892], [4.288, 8.002, 17.179], [7.08, 1.834, 15.824], [6.529, 1.047, 19.783], [6.855, 7.814, 22.034], [0.375, 10.415, 17.746], [2.719, 2.572, 21.752], [9.239, 1.209, 19.561], [1.243, 4.085, 14.435], [6.06, 2.639, 17.546], [0.195, 2.562, 21.554], [7.88, 2.491, 18.786], [7.974, 6.066, 21.742], [6.533, 7.804, 19.753], [5.441, 2.578, 21.553], [6.857, 0.82, 22.034], [2.719, 9.57, 21.741], [2.524, 0.243, 17.966], [5.482, 0.821, 23.501], [5.35, 4.538, 16.59], [6.498, 9.73, 18.812], [8.293, 7.812, 23.562], [9.357, 3.81, 19.011], [7.969, 2.571, 21.748], [3.043, 7.823, 23.56], [8.612, 2.753, 16.875], [4.19, 2.571, 23.139], [3.474, 3.927, 16.148], [1.604, 0.819, 22.035], [4.05, 6.945, 18.798], [3.043, 0.818, 23.56], [1.585, 7.394, 15.22], [0.192, 9.571, 21.549], [5.484, 7.82, 23.505], [10.221, 9.716, 19.543], [9.907, 4.347, 16.911], [3.042, 4.323, 23.57], [4.192, 6.07, 23.138], [2.553, 3.918, 18.0], [5.442, 9.565, 21.546], [4.286, 6.272, 15.952], [9.56, 6.131, 17.725], [6.659, 4.059, 19.883], [0.199, 6.065, 21.555], [9.059, 4.842, 15.193], [0.233, 0.814, 23.508], [7.966, 9.567, 21.752], [2.408, 8.733, 17.195], [0.772, 8.09, 19.28], [1.807, 3.257, 11.762], [4.453, 4.413, 18.623], [0.65, 7.443, 17.331], [6.427, 3.682, 15.145], [2.522, 0.595, 16.097], [6.019, 9.135, 15.072], [9.466, 8.375, 16.471], [7.697, 0.442, 17.329], [2.331, 9.389, 15.198], [2.154, 5.628, 12.792], [9.378, 10.202, 16.67], [6.37, 0.35, 14.826], [7.984, 4.058, 14.002], [7.636, 7.736, 12.706], [8.075, 7.384, 17.555], [4.497, 9.888, 18.303], [8.482, 9.007, 18.844], [5.03, 2.591, 19.476]]}, "structure_after_r2SCAN": {"cell_angstrom": [10.5, 10.5, 29.0], "elements": "Si O Si O O Si Si O Si O O O O Si O Si O O O O Si O Si O O Si Si Si O O O O Si O O Si O O O Si O O O Si O Si O O O O O O O Si Si O O O O O O O Si Si Si O Si O O Si O O Hf Hf Hf Hf Hf O O O Hf Hf O Hf Hf O O O O O O Hf O O O O O O Hf Hf O Hf O O O O O O Hf O O O Hf O Hf O Hf Hf O O O O O Hf O Hf O O O O O Hf Hf O Hf Hf O O O O O O O O O O O O Sc O O Ga O O Sc O Ga O Ga Ga Sc O O Sc", "tags": "11110010100100000000010111100001010100101010001010110011000111111111001122212222211122112112121211111212111212122212112122121212122112212111212211111111111111111111", "positions_angstrom": [[7.183, 4.784, 9.251], [5.102, 2.287, 12.01], [1.299, 1.517, 11.679], [0.127, 1.22, 12.753], [0.617, 8.298, 5.922], [5.634, 7.336, 8.603], [5.64, 3.814, 11.653], [6.863, 6.361, 9.052], [8.692, 9.644, 11.068], [8.092, 10.269, 7.998], [0.619, 5.64, 6.058], [4.801, 7.972, 9.806], [3.835, 1.949, 5.432], [0.667, 4.243, 6.888], [4.625, 6.351, 7.777], [8.202, 0.136, 6.404], [4.425, 3.103, 7.673], [7.179, 9.641, 5.592], [0.771, 4.534, 8.486], [8.822, 2.155, 8.633], [4.677, 1.736, 8.512], [6.026, 3.981, 10.067], [8.435, 2.931, 7.266], [2.317, 9.114, 10.087], [6.953, 4.151, 12.497], [3.205, 5.915, 11.589], [4.118, 1.13, 11.403], [1.352, 7.004, 6.518], [7.817, 1.752, 6.281], [5.42, 7.312, 5.43], [9.778, 3.491, 6.566], [10.099, 9.224, 10.353], [3.579, 0.453, 6.075], [8.241, 1.714, 13.96], [2.006, 3.444, 6.455], [3.75, 8.712, 10.768], [9.753, 10.49, 5.924], [1.272, 7.04, 8.151], [6.473, 7.448, 13.894], [5.799, 8.831, 5.997], [4.539, 10.037, 11.331], [2.869, 7.014, 5.969], [2.724, 0.976, 12.238], [7.788, 0.97, 9.047], [6.238, 1.427, 8.836], [0.658, 9.84, 6.42], [8.538, 4.754, 10.11], [2.009, 0.063, 5.865], [0.139, 6.22, 10.432], [0.725, 9.852, 8.029], [8.147, 0.576, 10.543], [9.858, -0.101, 14.976], [3.978, 0.544, 7.653], [3.627, 3.347, 6.278], [1.018, 4.12, 12.698], [0.992, 0.876, 10.227], [5.976, 8.555, 7.59], [4.214, 4.76, 5.679], [7.401, 4.099, 7.789], [10.0, 4.394, 12.26], [7.497, 8.582, 10.924], [3.856, 1.698, 9.904], [9.409, 5.513, 11.234], [1.214, 5.876, 9.291], [9.392, 0.591, 13.614], [4.48, 4.964, 11.885], [0.923, 9.86, 9.636], [8.735, 6.529, 12.229], [4.566, 9.791, 5.514], [4.319, 6.324, 6.174], [8.859, 9.843, 12.682], [2.631, 5.712, 10.083], [6.592, 3.724, 21.898], [9.18, 1.97, 22.996], [3.929, 8.973, 22.989], [2.25, 5.141, 15.145], [9.182, 8.97, 22.994], [8.033, 0.224, 23.422], [5.183, 5.471, 21.413], [2.461, 5.472, 21.609], [1.346, 3.724, 21.9], [5.408, 5.437, 19.313], [6.08, 8.063, 16.785], [0.092, 1.939, 19.363], [9.179, 5.469, 22.996], [5.223, 3.726, 23.373], [6.35, 5.3, 17.488], [1.424, 3.496, 19.729], [-0.027, 7.225, 23.362], [3.44, 7.518, 11.868], [0.626, 2.342, 17.422], [1.346, 7.224, 21.893], [3.902, 8.386, 15.072], [8.031, 3.724, 23.424], [3.087, 1.507, 18.446], [-0.028, 3.719, 23.37], [1.213, 4.907, 16.898], [1.144, 0.132, 19.751], [4.039, 7.493, 17.046], [6.847, 1.349, 15.679], [6.282, 0.476, 19.626], [6.595, 7.218, 21.894], [0.119, 9.86, 17.614], [2.459, 1.975, 21.613], [8.988, 0.644, 19.415], [1.167, 3.699, 14.222], [5.817, 2.1, 17.388], [-0.066, 1.966, 21.414], [7.641, 1.942, 18.65], [7.713, 5.469, 21.602], [6.291, 7.256, 19.625], [5.18, 1.981, 21.413], [6.596, 0.223, 21.895], [2.458, 8.974, 21.601], [2.28, -0.309, 17.855], [5.222, 0.225, 23.361], [5.125, 4.003, 16.478], [6.26, 9.172, 18.66], [8.033, 7.216, 23.422], [9.123, 3.253, 18.916], [7.708, 1.975, 21.608], [2.782, 7.227, 23.42], [8.368, 2.271, 16.755], [3.929, 1.975, 22.999], [3.252, 3.42, 16.05], [1.343, 0.223, 21.895], [3.846, 6.396, 18.641], [2.782, 0.222, 23.42], [1.34, 6.886, 15.155], [-0.069, 8.974, 21.409], [5.223, 7.224, 23.366], [9.951, 9.152, 19.41], [9.689, 3.84, 16.87], [2.782, 3.726, 23.43], [3.931, 5.474, 22.998], [2.32, 3.366, 17.889], [5.182, 8.969, 21.406], [4.11, 5.765, 15.824], [9.318, 5.63, 17.643], [6.422, 3.47, 19.74], [-0.062, 5.468, 21.416], [8.939, 4.391, 15.127], [-0.027, 0.218, 23.368], [7.705, 8.97, 21.612], [2.157, 8.213, 17.091], [0.524, 7.556, 19.136], [1.549, 3.11, 11.552], [4.219, 3.868, 18.514], [0.402, 6.914, 17.195], [6.234, 3.222, 15.011], [2.287, 0.073, 15.996], [5.698, 8.69, 14.919], [9.223, 7.856, 16.282], [7.471, -0.069, 17.15], [2.031, 8.877, 15.103], [2.073, 5.43, 12.695], [9.142, 9.683, 16.51], [6.067, -0.094, 14.678], [7.828, 3.63, 13.971], [7.426, 7.666, 12.472], [7.832, 6.857, 17.342], [4.26, 9.337, 18.167], [8.227, 8.453, 18.653], [4.794, 2.025, 19.345]]}, "run_times": ["melt and quench of 2 cells with the learned potential PET-MAD, 64 runs (164 atoms): 2,582 to 6,351 s each on 4 vCPUs (AMD EPYC, Intel Xeon).", "r²SCAN relaxation, 127 runs (164 atoms): 113 to 1,102 s each on 16 vCPUs (AMD EPYC, Intel Xeon).", "HSE06 single point, 4 runs (164 atoms): 692 to 893 s each on 16 vCPUs (AMD EPYC, Intel Xeon)."]}